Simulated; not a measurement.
{"formula": "PdGeS3", "space_group": "C2/m", "property": "point defect", "of": {"defect": "S on Ge's site"}, "method": {"name": "DD-RSH-CAM supercell at one k-point, with the atoms held where r²SCAN+rVV10 left them after a search in PBEsol, and corrected for its size", "program": "VASP 6.6.1, with our DFT code for the band gap and the permittivities, and pydefect 0.10.1 for the correction", "known_error": "This sort of defect wasn't checked systematically, but donors' levels deeper than 0.1 eV were 0.4 eV from measured ones on average, and anion vacancies' 0.2 eV."}, "notes": ["Charges from +2 to 0 were calculated, in a supercell of 50 atoms whose images lie 9.9 Å apart. There, at one mean-value k-point, away from Γ, VASP relaxed ten defect structures with PBEsol, and then, with r²SCAN+rVV10, the best at each charge that the defect held. A relaxation stops, often at its first step in the second functional, once it is predicted to gain under 4 meV more in the first or 8 meV in the second, and that gain is counted. One that runs out of steps may have up to 50 meV left. The size correction (after Kumagai and Oba) uses a static permittivity of 5.9 to 11.2 by axis.", "VASP then ran DD-RSH-CAM on three of the defect's structures and on the perfect cell, with the atoms held. Those are the states that were stable in r²SCAN or might become so, and the hybrid hasn't tested any other charge. The valence-band top is the perfect cell's highest level, moved by r²SCAN's step from its k-point to the true top, and the gap of 2.7 eV is DD-RSH-CAM's by our DFT code. DD-RSH-CAM's share of exact exchange falls from 100% at short range to 14% at long range, which is the inverse of the crystal's electronic permittivity, and is half way between at 0.4 Å. Where a band edge is made of d levels whose shell isn't full, DD-RSH-CAM's gap can be far too wide: by 1 to 3 eV in the monoxides from MnO to NiO (Liu et al., 2020, J. Phys.: Condens. Matter 32, 015502). In our tests it is 0.7 eV too wide in TiO₂, whose shell is empty, and in LiCoO₂, whose cobalt has no moment, it is 6.5 eV where HSE06 gives 4.2.", "Only the nearest neighbours are listed, so longer bonds may be left out.", "The remaining notes are on the crystal's structure and ground state.", "The gap in r²SCAN+rVV10 is typically 20 to 30% too narrow, by our tests."], "caution": "Some of these results are doubtful; see the notes after them.", "structure": {"cell": {"a": 14.185, "b": 3.462, "c": 9.102, "beta": 106.76}, "sites": [["Pd", "4i", 0.1137, 0, 0.4724], ["Ge", "4i", 0.4145, 0, 0.1917], ["S", "4i", 0.1289, 0, 0.9679], ["S", "4i", 0.3227, 0, 0.3543], ["S", "4i", 0.4221, 0, 0.7073]], "relaxed_in": "r²SCAN+rVV10", "starting_structure": "a calculated one from the Materials Project"}, "values": {"host_band_gap_eV": 2.73, "stable_charges": [1, 0], "further_charges_may_be_stable": true, "transition_levels": [{"charges": "+1/0", "above_valence_band_eV": 1.28, "below_conduction_band_eV": 1.45}]}, "ground_state": {"method": "r²SCAN+rVV10", "program": "our DFT code", "energy_above_hull_meV_per_atom": 0, "magnetic_order": "none"}, "notes_on_the_results": {"notes": ["A charge of +2 isn't counted, since its last carriers are probably the band's own, which only so small a cell holds near the defect.", "As the Fermi level rises through the gap, the defect's charge seems to go from +2 to +1, then 0. (+2/+1) isn't settled, and came out 0.10 eV above the valence-band top and 2.63 eV below the conduction-band bottom. (+1/0) lies 1.28 eV above the valence-band top and 1.45 eV below the conduction-band bottom. No negative state was found to be stable in the gap.", "Counting from the valence-band top, the study from r²SCAN+rVV10's energies, in HSE06's gap of 2.2 eV, has (+1/0) at 0.99 eV. That puts (+1/0) 1.23 eV below HSE06's conduction-band bottom.", "At a charge of +2, it has 3 S at 2.08 to 2.14 Å, where Ge had 4 S at 2.23 Å (of which 1 S is now 2.99 Å away), and one S atom has moved 0.8 Å away from the defect's site. At a charge of +1, with one unpaired electron and 77% of the atoms' spin on one S and one Pd, it has 3 S at 2.08 to 2.16 Å, where Ge had 4 S at 2.23 Å (of which 1 S is now 2.91 Å away), and one S atom has moved 0.7 Å away from the defect's site. At a charge of 0, it has 3 S at 2.10 to 2.44 Å, where Ge had 4 S at 2.23 Å (of which 1 S is now 2.63 Å away).", "At a charge of +1, DD-RSH-CAM leaves a force of 0.7 eV/Å, net of any in the perfect cell, on an atom, so that state might gain up to some tenths of an eV by relaxing.", "No run was made at a negative charge, since the search stops where PBEsol shows no level of the defect's own for more electrons, so such a state isn't ruled out. That near the valence-band top, and at so high a charge, (+2/+1) may not lie in the gap at all, given the error of the correction for the cell's size."]}, "run_times": {"this_property": ["Our DFT code, r²SCAN DFPT permittivity and Born charges with their ground state (10 atoms, 81 k-points, 192-point k-mesh for the density and further k-points of its own for the field's response): 35 s on 16 vCPUs (AMD EPYC).", "Our DFT code, RPA@r²SCAN dielectric matrix at one q-point with its ground state (10 atoms, 3 k-points, 893 empty bands, 150 eV screening cutoff): 16 s on 16 vCPUs (AMD EPYC).", "Our DFT code, DD-RSH-CAM single point (10 atoms, 81 k-points): 1.8 min on 16 vCPUs (AMD EPYC).", "Our DFT code, DD-RSH-CAM's screened stand-in single point with band energies (10 atoms, 81 k-points, bands at 5 k-points): 2.1 min on 16 vCPUs (AMD EPYC).", "Our DFT code, r²SCAN single point, 2 runs (10 atoms): 12 s (60 k-points) and 22 s (225 k-points) on 4 vCPUs (AMD EPYC).", "Our DFT code, r²SCAN single point with band energies (10 atoms, 60 k-points, bands at 104 k-points): 7 s on 16 vCPUs (AMD EPYC).", "Our DFT code, r²SCAN single point with band energies, 3 runs (10 atoms): from 9 s (96 k-points, bands at 4 k-points) to 12 s (60 k-points, bands at 52 k-points) on 4 vCPUs (AMD EPYC), summing to 33 s.", "Our DFT code, HSE06 single point with band energies (10 atoms, 81 k-points, bands at 5 k-points): 1.8 min on 16 vCPUs (AMD EPYC).", "Our DFT code, r²SCAN DFPT Γ-point phonons, permittivity and Born charges with their ground state (10 atoms, 81 k-points, 192-point k-mesh for the density and further k-points of its own for the field's response): 65 s on 16 vCPUs (AMD EPYC).", "pydefect, finite-size charge corrections, 8 runs: 2 to 3 s each on 4 vCPUs, summing to 22 s.", "Its runs, timed or not, include those on the perfect crystal, and the semilocal search for the defect's structures."]}}